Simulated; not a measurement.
{"formula": "Hf2TaZn", "space_group": "P4/mmm", "property": "optical response and colour of a metal", "method": {"name": "r²SCAN", "program": "dft", "known_error": "In our tests on 21 metals, its reflectance near 633 nm missed the measured one by 4 percentage points in the median, but by 19 to 28 in copper, TiN and AuAl₂, and in an earlier test by 38 in VN."}, "notes": ["The spectrum is that of independent particles, without local fields or spin–orbit coupling. The free electrons' damping isn't calculated, but taken as 0.1 eV. The transitions between bands are smeared by 0.1 eV, and their lifetimes, which would smooth peaks and dips, are left out.", "A reflectance is a flat surface's at normal incidence, and the colour is that of its mirror reflection in daylight. They and ε are means over polarisations. The film is free-standing and has that mean ε, and the sunlight is AM1.5G. The sphere is far smaller than the wavelength, and a value for a range is a mean over photon energy. The dip is the lowest clear local minimum from 390 to 750 nm, and its place is only rough.", "The lowest plasmon is taken as the first energy at which ε₁ rises through zero with an ε₂ under 2, or under 5 if that zero is sharp. The strongest peak of energy loss can lie far higher. Over 8 eV ε₁ often grazes zero, so the plasmon can be many eV wide, and another zero could have counted. Its energy hasn't been tested against measurement."], "values": {"unscreened_plasma_energy_of_free_electrons_eV": 5.0, "least_unscreened_plasma_energy_over_polarisations_eV": 2.72, "polarisation_of_plasmon_and_onset": "across c", "lowest_plasmon_eV": 18.03, "interband_onset_eV": null, "reflectance_percent": {"450 nm": 51, "550 nm": 53, "633 nm": 51, "650 nm": 50}, "permittivity_at_633_nm": {"ε1": 6.3, "ε2": 19}, "dip_in_reflectance": {"wavelength_nm": 700, "reflectance_percent": 49}, "interband_ε2": {"0.5 eV": 48, "0.75 eV": 33, "1 eV": 17, "1.25 eV": 15, "1.5 eV": 20, "2 eV": 19, "3 eV": 14, "5 eV": 10}, "colour_CIELAB": {"L*": 77, "a*": -1, "b*": 2, "C*": 2}, "sunlight_absorbed_by_an_opaque_piece_percent": 43, "daylight_through_a_10_nm_film_percent": 23, "width_of_hyperbolic_range_eV": 0.0, "absorption_of_a_small_sphere_in_water_um2_per_um3": {"400 to 700 nm": 15, "700 to 1350 nm": 6.2}, "mean_interband_ε2_from_800_to_2500_nm": 24}, "structure": {"cell": {"a": 3.258, "c": 7.224}, "sites": [["Hf", "2g", 0, 0, 0.26], ["Ta", "1c", 0.5, 0.5, 0], ["Zn", "1d", 0.5, 0.5, 0.5]], "relaxed_in": "r²SCAN", "starting_structure": "a calculated one from the Alexandria database"}, "ground_state": {"method": "r²SCAN", "program": "dft", "energy_above_hull_meV_per_atom": 96, "magnetic_order": "none"}, "notes_on_the_results": {"notes": ["The free electrons' plasma energy is 5.00 eV (5.8 across c and 2.7 along c). The plasmon is given for light polarised across c, where the crystal conducts best. That polarisation's ε₁ first rises through zero at 1.78 eV, but with an ε₂ of 16 that is too damped to count as a plasmon. The lowest zero that is sharp, or has little loss, is the plasmon at 18.03 eV.", "Up to 8 eV, the mean ε₂ of the transitions between bands has a local peak of 20 at 2.2 eV. For light polarised across c, the ε₂ of the transitions between bands is already over 1 at 0.3 eV, the lowest energy that is looked at, so no onset is given. A clear window, in which it stays under 1 just above the plasmon, is looked for only where the plasmon lies under 5 eV.", "The absorption of a small sphere of it in water has no strong, clear peak between 0.5 and 5 eV, but rises to 49 μm² per μm³ by 5 eV. The sphere's plasmon needs ε₁ near −3.5 and a small ε₂.", "From 2.09 eV to 3.34 eV, ε₁ is negative for one polarisation and positive for another, and that is the widest of several such stretches. But to count as hyperbolic it has to be larger in size than ε₂ in both, and no such range is 0.05 eV wide. Within that stretch it comes nearest at 2.40 eV, where ε is −1.7 + 16i across c and 7.9 + 23i along c."]}, "run_times": {"this_property": ["r²SCAN single point with independent-particle optics (4 atoms, 768 k-points, 192-point k-mesh for the optics, 78 bands, k·p interpolation between the k-points): 48 s on 4 vCPUs (Intel Xeon)."]}}